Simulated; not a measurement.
{"formula": "MgZnSe2", "space_group": "I-42d", "property": "point defect", "of": {"defect": "Ni on Mg's site"}, "method": {"name": "r²SCAN+rVV10 supercell at one k-point, searched from several starting structures in PBEsol, corrected for its size, and set against HSE06's band edges", "program": "VASP 6.6.1, with our DFT code for the band edges and the permittivity, and pydefect 0.10.1 for the correction", "known_error": "Twenty-nine levels of Ti to Cu, nearly all in tetrahedral semiconductors, were 0.2 eV from measured ones on average, but both in gaps of over 3.5 eV were 0.8 too high; formation energies were 0.5 eV off for Schottky and Frenkel pairs, nearly all in halides, and a like calculation of neutral oxygen vacancies was 0.8 eV off."}, "notes": ["Charges from +4 to −2 were calculated, in a supercell of 48 atoms whose images lie 10.8 Å apart. There, at one mean-value k-point, away from Γ, VASP relaxed 31 defect structures with PBEsol, and then, with r²SCAN+rVV10, the best at each charge that the defect held. A relaxation stops, often at its first step in the second functional, once it is predicted to gain under 4 meV more in the first or 8 meV in the second, and that gain is counted. One that runs out of steps may have up to 50 meV left. The size correction (after Kumagai and Oba) uses a static permittivity of 7.8 to 7.9 by axis.", "Where Ni has a partly filled d or f shell, its levels are less sure, since r²SCAN misplaces such a shell.", "An electron that might trap itself beside it wasn't sought. Only the nearest neighbours are listed, so longer bonds may be left out. HSE06 often makes so wide a gap too narrow, by a few tenths of an eV or, in the widest, by over 2 eV, so levels may lie further from one edge or both than is given, and one just inside the true gap may be missed. The edges' error also passes into the formation energies of charged states, and of those with a shallow or localised carrier.", "The remaining notes are on the crystal's structure and ground state.", "The gap in r²SCAN+rVV10 is typically 20 to 30% too narrow, by our tests."], "caution": "Some of these results are doubtful; see the notes after them.", "values": {"host_band_gap_eV": 3.06, "stable_charges": [1, 0, -1], "transition_levels": [{"charges": "+1/0", "above_valence_band_eV": 0.49, "below_conduction_band_eV": 2.57}, {"charges": "0/-1", "above_valence_band_eV": 2.28, "below_conduction_band_eV": 0.78}], "formation_energy_with_fermi_level_at_valence_band_top_eV": {"+2": 0.82, "+1": 0.11, "0": 0.59, "-1": 2.87, "-2": 6.61}, "formation_energy_with_fermi_level_in_mid_gap_eV": 0.59, "growth_for_these_energies": {"favours_the_defect": "most", "chemical_potentials_from_elements_at_0_K_eV": {"Ni": 0.0, "Mg": -2.23}, "in_equilibrium_with": ["the phases into which the crystal would decompose, in its place", "solid ZnSe from the Materials Project", "solid NiSe from the Materials Project"]}, "unpaired_electrons": {"+1": 3, "0": 2, "-1": 1}, "capture_of_a_carrier": {"charge_before": -1, "captures": "hole", "zero_phonon_line_eV": 2.28, "relaxation_energy_eV": 0.23, "mean_phonon_energy_meV": 25, "huang_rhys_factor": 9.2, "classical_barrier_to_nonradiative_capture_eV": 4.51, "emission_peak_if_radiative_eV": 2.04, "emission_width_at_300_K_eV": 0.27}}, "structure": {"cell": {"a": 5.8, "c": 11.514}, "sites": [["Mg", "4a", 0, 0, 0], ["Zn", "4b", 0, 0, 0.5], ["Se", "8d", 0.2657, 0.25, 0.125]], "relaxed_in": "r²SCAN+rVV10", "starting_structure": "a calculated one from the Alexandria database"}, "ground_state": {"method": "r²SCAN+rVV10", "program": "our DFT code", "energy_above_hull_meV_per_atom": 25, "magnetic_order": "none"}, "notes_on_the_results": {"notes": ["Aligned by the mean electrostatic potential, HSE06's valence-band top lies 0.34 eV below r²SCAN+rVV10's, and its conduction-band bottom 0.15 eV above r²SCAN+rVV10's, whose gap is 2.57 eV with the supercell's settings. Unless it is said below, a deep level stays put while those edges move, so its depth changes by that edge's shift.", "At a charge of 0, with two unpaired electrons and 82% of the atoms' spin on one Ni, it has 4 Se at 2.41 to 2.45 Å, where Mg had 4 Se at 2.56 Å. At a charge of −1, with one unpaired electron and 93% of the atoms' spin on one Ni, it has 4 Se at 2.41 to 2.44 Å, where Mg had 4 Se at 2.56 Å. At a charge of +1, with three unpaired electrons and 61% of the atoms' spin on one Ni, it has 4 Se at 2.38 Å, where Mg had 4 Se at 2.56 Å.", "These energies put the crystal 25 meV per atom above its competing phases of other formulas, which is within the functional's error, so it is taken as level with them, which narrows the chemical potentials' range or fixes them.", "At a charge of −1 the defect can capture a hole from the valence-band top, which frees 2.28 eV. The atoms then move, by 2.0 amu^½ Å in mass-weighted distance, and give 0.23 eV to phonons, so the emission peaks at 2.04 eV. Of that relaxation, 0.12 eV is the correction for the cell's size, mostly for the ions' polarisation beyond it. The motion and its forces are only those within the cell. By the forces that set off that motion, the phonons' mean energy is 25 meV, and so the Huang–Rhys factor is 9.2. That makes the band 0.18 eV wide at half its height in the cold, and 0.27 eV at 300 K. The two states' parabolas cross 4.5 eV up, which is the classical barrier to capture without light. Any error in HSE06's gap passes into these energies. Stiff modes rule the phonons' mean energy, so the Huang–Rhys factor is a lower bound. This isn't the light of a transition within Ni's own d or f shells, which wasn't calculated. In our tests in GaN, this method's emission peaks were 0.15 to 0.9 eV too low.", "These numbers aren't settled, and are only for information. With the Fermi level at the valence-band top, the formation energy came out at 2.07 eV at a charge of +4.", "With the Fermi level less than 0.19 eV below the conduction-band bottom its energy is below zero, so it would form until it had pushed the Fermi level back.", "Another form of this crystal is 1 meV per atom lower, so this one may be unstable to a distortion that this supercell can't hold."]}, "run_times": {"this_property": ["Our DFT code, r²SCAN single point, 2 runs (8 atoms): 7 s (75 k-points) and 12 s (200 k-points) on 4 vCPUs (AMD EPYC).", "Our DFT code, r²SCAN single point with band energies, 3 runs (8 atoms): from 9 s (75 k-points, bands at 3 k-points) to 16 s (75 k-points, bands at 49 k-points) on 4 vCPUs (AMD EPYC), summing to 34 s.", "Our DFT code, HSE06 single point (8 atoms, 75 k-points): 32 s on 16 vCPUs (AMD EPYC).", "Our DFT code, r²SCAN DFPT Γ-point phonons, permittivity and Born charges with their ground state (8 atoms, 75 k-points, further k-points of its own for the field's response): 28 s on 16 vCPUs (AMD EPYC).", "pydefect, finite-size charge corrections, 36 runs: 2 to 4 s each on 4 vCPUs, summing to 1.8 min.", "Its runs, timed or not, include those on the perfect crystal, and any on an element, but not those behind its hull of competing phases."]}}